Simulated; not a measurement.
{"material": "amorphous SiO₂/largely crystalline HfO₂ with an oxide layer of 50% Pb and 50% Ti", "family": "dipole layers between amorphous silica and largely crystalline hafnia", "design": {"dopant": "Ti", "codopant": "Pb", "share": 50}, "added_cations_1e14_per_cm2": {"Pb": 3.63, "Ti": 3.63}, "method": "Learned potentials made this structure. NEP89 quenched the two films, and PET-MAD relaxed them, and then, with every mass set to 25 u, melted the middle of the stack at 5000 K, held it at 3200 K for 4.5 ps, cooled it to 1400 K in 9 ps and then to 100 K, and relaxed it. r²SCAN at 500 eV (PAW, Γ point, dipole correction) then relaxed it for up to 12 steps, towards 0.12 eV/Å. Atoms tagged 0 stayed where the potentials put them, and those tagged 2 moved as one body. The undoped stacks' and crystalline oxides' values were calculated beforehand in the DFT code, with the same PAW files. A threshold shift is the vacuum step of a blank, which is the same stack with a layer of HfO₂, less this stack's.", "check_against_measurements": "This method missed its check: for six elements, differences between mean shifts were 0.32 V off, where 0.25 was allowed and predicting no change gives 0.44. That supports a large change's direction, and not its size. The other quantities are unchecked. No measured shift was compared for Pb. Measured with Ti alone, in other stacks: about +0.25 V for 1 nm of its oxide (Maeng et al., Applied Physics Letters 96, 082905, 2010).", "limits": "There is no silicon channel, gate metal or fixed charge, and the layer was put at the interface by hand. The potentials have no explicit long-range electrostatics. PET-MAD's energies favour large dipoles more than r²SCAN's do, so it probably exaggerates differences between layers. The slab's free faces can set its gap. The melt's height is fixed by an assumed volume for each oxide, which the added thickness mostly repeats.", "note": "This is one small glass. Its step scatters from glass to glass by 0.6 to 1.2 V, depending on the layer, so only the mean of many is a prediction. A state's shares are as the DFT code divides it among the atoms, and another division would give other shares.", "zero_of_the_shifts": "The blank only adds HfO₂ to HfO₂, which should shift nothing, yet its vacuum step lies 0.26 ± 0.05 V from that of the stack with no layer, for an unknown cause. So the zero of these shifts is unsure by about that much, and those from the blank were mostly more negative than the measured ones.", "threshold_shift_of_all_cells_V": {"mean": -0.456, "standard_error": 0.061, "cells": 127, "mean_from_the_stack_with_no_layer": -0.196}, "r2SCAN": {"vacuum_step_hafnia_less_silica_eV": -1.621, "slab_gap_eV": 3.131, "highest_filled_state_shares": {"O": 0.73, "Si": 0.01, "Hf": 0.02, "Pb": 0.22, "Ti": 0.01}, "lowest_empty_state_shares": {"O": 0.25, "Si": 0.0, "Hf": 0.01, "Pb": 0.1, "Ti": 0.64}, "threshold_shift_V": 0.05, "largest_force_left_eV_per_angstrom": 0.095, "dopants": {"Pb": {"effective_coordination_number": 3.99, "oxygen_bond_angstrom": 2.373, "share_of_its_oxygens_on_Si": 0.31, "share_of_its_oxygens_on_Hf": 0.69}, "Ti": {"effective_coordination_number": 4.08, "oxygen_bond_angstrom": 1.849, "share_of_its_oxygens_on_Si": 0.38, "share_of_its_oxygens_on_Hf": 0.31}}, "Si_O_Si_bridges": 42, "oxygens_on_one_Si": 12, "O_O_bonds": 0}, "structure_from_the_learned_potentials": {"cell_angstrom": [10.5, 10.5, 29.0], "elements": "O Si Si O O Si Si O O Si O O O O O O Si Si O O O O O Si O O O O O Si O O Si Si Si O O O O O Si O Si O O Si O Si O O O O O O Si Si Si O Si O Si O O O O O Si Si Si O O O O O O O Hf O O Hf Hf O Hf O Hf O O Hf O O O Hf O O Hf O Hf O O Hf O O O O Hf O O O Hf Hf O O O Hf O Hf O Hf O O O Hf O Hf O Hf O O O Hf O O Hf O O Hf O Hf O O O Hf O O Pb Pb O O O Ti O O O Ti O Ti O O O Pb Pb O O Ti", "tags": "01110110100100100000110011110000010110001101001101000110001101001101100012212112121121211212222111121122221221122221211121122112121112212211212211111111111111111111", "positions_angstrom": [[3.617, 1.126, 7.268], [1.681, 1.284, 10.703], [8.667, 7.711, 12.006], [8.443, 1.442, 10.185], [2.63, 7.328, 5.441], [7.896, 2.923, 10.589], [7.036, 0.672, 15.557], [6.095, 4.151, 5.678], [6.127, 4.924, 13.266], [1.507, 3.139, 6.064], [9.418, 0.23, 5.895], [1.649, 8.053, 9.806], [2.141, 4.634, 5.825], [0.182, 6.115, 5.887], [6.354, 3.006, 10.033], [10.441, 2.784, 5.732], [6.279, 2.517, 5.868], [1.749, 6.162, 6.217], [7.219, 9.412, 6.746], [8.988, 1.961, 7.818], [2.201, 3.042, 16.219], [10.129, 8.291, 11.57], [2.459, 2.173, 5.167], [8.832, 9.543, 6.848], [8.051, 2.98, 12.196], [7.674, 8.946, 12.283], [1.862, 7.197, 12.278], [3.616, 6.354, 13.942], [9.32, 8.074, 6.451], [2.61, 7.685, 8.537], [4.846, 8.746, 6.208], [6.202, 2.205, 7.467], [6.778, 5.261, 6.669], [2.719, 7.669, 13.566], [9.443, 6.507, 6.823], [0.412, 0.965, 9.75], [7.675, 1.261, 14.166], [1.699, 2.822, 7.659], [9.465, 6.393, 8.454], [7.808, 2.2, 5.416], [0.862, 7.372, 11.037], [5.443, 7.049, 11.152], [3.26, 8.761, 5.984], [0.251, 5.899, 10.649], [5.09, 1.649, 5.152], [9.194, 1.832, 6.193], [2.937, 1.603, 9.733], [3.733, 9.849, 11.61], [9.324, 9.931, 8.346], [8.784, 4.177, 9.986], [3.969, 6.852, 8.85], [2.619, 8.9, 7.462], [6.53, 4.688, 8.168], [2.264, 0.023, 11.583], [8.431, 2.649, 13.728], [3.077, 2.262, 8.295], [6.088, 8.315, 7.114], [6.265, 6.781, 6.624], [9.274, 5.728, 9.934], [7.91, 3.933, 14.659], [3.602, 1.123, 5.637], [7.573, 6.091, 16.108], [8.343, 5.433, 6.324], [1.749, 6.509, 7.825], [5.908, 10.162, 15.001], [8.257, 6.67, 10.801], [5.746, 3.326, 8.545], [9.444, 0.926, 9.027], [4.941, 7.76, 9.813], [5.972, 8.356, 8.747], [3.092, 10.142, 5.134], [4.138, 3.494, 8.395], [3.638, 4.902, 11.609], [0.198, 7.841, 21.842], [0.246, 9.592, 23.797], [9.375, 9.783, 19.406], [1.612, 9.591, 22.322], [4.013, 1.663, 18.723], [9.177, 2.205, 16.868], [6.861, 2.584, 22.341], [0.027, 7.917, 19.636], [5.45, 0.839, 21.852], [5.989, 9.269, 13.264], [2.458, 5.858, 16.417], [9.453, 4.335, 23.433], [1.304, 7.621, 18.114], [8.305, 9.588, 23.862], [10.256, 4.363, 19.768], [1.374, 4.691, 13.86], [7.972, 4.334, 22.054], [6.512, 1.962, 16.417], [6.861, 6.085, 22.34], [3.048, 9.589, 23.857], [8.307, 6.088, 23.862], [1.612, 2.59, 22.32], [9.276, 2.44, 19.712], [5.264, 7.968, 19.788], [4.081, 6.371, 19.571], [6.424, 4.321, 18.028], [6.864, 9.586, 22.336], [3.647, 4.198, 18.558], [6.736, 9.448, 20.23], [5.491, 2.584, 23.813], [5.445, 4.334, 21.854], [1.611, 6.091, 22.322], [2.727, 7.841, 22.038], [9.294, 6.191, 19.869], [7.975, 7.836, 22.049], [9.451, 7.837, 23.432], [5.277, 4.468, 19.694], [5.075, 0.11, 12.035], [5.447, 7.83, 21.854], [8.306, 2.584, 23.866], [9.453, 0.838, 23.431], [5.492, 6.083, 23.813], [2.351, 2.587, 18.233], [0.195, 4.34, 21.841], [5.342, 0.702, 19.747], [6.967, 0.758, 18.545], [8.757, 6.798, 13.392], [0.248, 2.59, 23.798], [7.78, 2.639, 18.275], [6.364, 2.711, 20.133], [4.194, 4.338, 23.435], [5.49, 9.587, 23.803], [2.424, 5.914, 18.49], [1.308, 6.077, 20.218], [2.729, 0.838, 22.036], [8.893, 4.445, 18.169], [4.194, 7.837, 23.435], [4.221, 9.556, 19.537], [6.616, 6.025, 20.095], [0.191, 0.795, 19.748], [2.725, 4.343, 22.038], [0.247, 6.088, 23.799], [7.785, 9.402, 18.252], [0.2, 0.844, 21.84], [4.195, 0.837, 23.433], [1.237, 9.578, 20.255], [1.416, 2.555, 20.168], [7.978, 0.837, 22.046], [7.817, 6.17, 18.291], [3.048, 2.59, 23.849], [3.048, 6.091, 23.854], [10.428, 0.724, 15.817], [5.696, 3.859, 15.744], [1.51, 2.555, 11.673], [4.009, 9.04, 10.237], [3.814, 8.751, 12.899], [4.87, 5.925, 12.554], [6.447, 7.851, 18.138], [1.065, 4.354, 18.281], [1.034, 1.05, 17.96], [2.44, 3.902, 12.521], [3.57, 3.49, 13.871], [7.354, 6.05, 14.306], [9.971, 2.457, 14.174], [1.935, 8.382, 14.734], [8.102, 10.213, 16.374], [9.943, 4.1, 15.918], [0.53, 7.299, 15.976], [9.066, 7.778, 17.978], [6.082, 7.334, 13.861], [2.589, 4.468, 15.17]]}, "structure_after_r2SCAN": {"cell_angstrom": [10.5, 10.5, 29.0], "elements": "O Si Si O O Si Si O O Si O O O O O O Si Si O O O O O Si O O O O O Si O O Si Si Si O O O O O Si O Si O O Si O Si O O O O O O Si Si Si O Si O Si O O O O O Si Si Si O O O O O O O Hf O O Hf Hf O Hf O Hf O O Hf O O O Hf O O Hf O Hf O O Hf O O O O Hf O O O Hf Hf O O O Hf O Hf O Hf O O O Hf O Hf O Hf O O O Hf O O Hf O O Hf O Hf O O O Hf O O Pb Pb O O O Ti O O O Ti O Ti O O O Pb Pb O O Ti", "tags": "01110110100100100000110011110000010110001101001101000110001101001101100012212112121121211212222111121122221221122221211121122112121112212211212211111111111111111111", "positions_angstrom": [[3.617, 1.126, 7.268], [1.635, 1.308, 10.67], [8.578, 7.676, 11.95], [8.418, 1.419, 10.181], [2.63, 7.328, 5.441], [7.87, 2.906, 10.555], [6.806, 0.675, 15.45], [6.095, 4.151, 5.678], [5.944, 4.928, 13.186], [1.507, 3.139, 6.064], [9.418, 0.23, 5.895], [1.616, 8.024, 9.799], [2.141, 4.634, 5.825], [0.182, 6.115, 5.887], [6.326, 2.991, 10.026], [10.441, 2.784, 5.732], [6.279, 2.517, 5.868], [1.749, 6.162, 6.217], [7.219, 9.412, 6.746], [8.988, 1.961, 7.818], [1.858, 3.009, 16.095], [10.03, 8.27, 11.501], [2.459, 2.173, 5.167], [8.832, 9.543, 6.848], [7.965, 3.0, 12.154], [7.604, 8.926, 12.224], [1.731, 7.223, 12.296], [3.484, 6.384, 13.937], [9.32, 8.074, 6.451], [2.61, 7.685, 8.537], [4.846, 8.746, 6.208], [6.202, 2.205, 7.467], [6.778, 5.261, 6.669], [2.608, 7.713, 13.558], [9.443, 6.507, 6.823], [0.394, 0.973, 9.704], [7.526, 1.248, 14.092], [1.699, 2.822, 7.659], [9.465, 6.393, 8.454], [7.808, 2.2, 5.416], [0.788, 7.364, 11.01], [5.398, 7.151, 11.171], [3.26, 8.761, 5.984], [0.205, 5.87, 10.652], [5.09, 1.649, 5.152], [9.194, 1.832, 6.193], [2.92, 1.614, 9.737], [3.638, 9.859, 11.542], [9.324, 9.931, 8.346], [8.776, 4.137, 9.942], [3.969, 6.852, 8.85], [2.619, 8.9, 7.462], [6.53, 4.688, 8.168], [2.176, 0.04, 11.558], [8.276, 2.651, 13.686], [3.077, 2.262, 8.295], [6.088, 8.315, 7.114], [6.265, 6.781, 6.624], [9.242, 5.694, 9.91], [7.695, 3.915, 14.587], [3.602, 1.123, 5.637], [7.273, 6.036, 16.029], [8.343, 5.433, 6.324], [1.749, 6.509, 7.825], [5.696, 10.168, 14.86], [8.187, 6.615, 10.756], [5.746, 3.326, 8.545], [9.422, 0.923, 9.018], [4.912, 7.797, 9.795], [5.972, 8.356, 8.747], [3.092, 10.142, 5.134], [4.138, 3.494, 8.395], [3.477, 5.034, 11.543], [-0.206, 7.791, 21.724], [-0.157, 9.542, 23.679], [9.01, 9.757, 19.289], [1.209, 9.54, 22.204], [3.667, 1.654, 18.629], [8.908, 2.186, 16.778], [6.458, 2.534, 22.222], [-0.347, 7.88, 19.514], [5.047, 0.789, 21.734], [5.888, 9.25, 13.146], [2.117, 5.849, 16.313], [9.05, 4.285, 23.314], [0.945, 7.579, 18.012], [7.902, 9.538, 23.744], [9.893, 4.305, 19.655], [1.167, 4.75, 13.753], [7.569, 4.284, 21.936], [6.255, 1.966, 16.281], [6.458, 6.035, 22.222], [2.645, 9.539, 23.738], [7.904, 6.038, 23.744], [1.209, 2.54, 22.201], [8.917, 2.371, 19.589], [4.896, 7.928, 19.659], [3.719, 6.334, 19.431], [6.068, 4.28, 17.923], [6.461, 9.536, 22.218], [3.272, 4.161, 18.451], [6.369, 9.404, 20.111], [5.088, 2.534, 23.695], [5.042, 4.283, 21.736], [1.208, 6.041, 22.204], [2.324, 7.791, 21.92], [8.924, 6.14, 19.775], [7.572, 7.786, 21.931], [9.048, 7.787, 23.314], [4.914, 4.413, 19.57], [4.991, 0.105, 11.943], [5.044, 7.78, 21.735], [7.902, 2.534, 23.748], [9.05, 0.787, 23.313], [5.089, 6.032, 23.695], [1.999, 2.542, 18.114], [-0.208, 4.289, 21.723], [4.98, 0.656, 19.626], [6.581, 0.712, 18.403], [8.637, 6.774, 13.345], [-0.155, 2.54, 23.68], [7.436, 2.583, 18.146], [6.01, 2.662, 20.027], [3.791, 4.288, 23.316], [5.087, 9.536, 23.685], [2.056, 5.871, 18.385], [0.932, 6.011, 20.099], [2.326, 0.788, 21.918], [8.529, 4.399, 18.078], [3.791, 7.787, 23.316], [3.865, 9.516, 19.393], [6.234, 5.978, 19.995], [-0.164, 0.746, 19.623], [2.322, 4.292, 21.92], [-0.156, 6.038, 23.681], [7.428, 9.364, 18.139], [-0.203, 0.794, 21.722], [3.792, 0.787, 23.315], [0.86, 9.525, 20.14], [1.049, 2.516, 20.043], [7.575, 0.786, 21.928], [7.467, 6.134, 18.22], [2.646, 2.539, 23.731], [2.645, 6.041, 23.736], [10.174, 0.698, 15.686], [5.461, 3.902, 15.598], [1.404, 2.592, 11.606], [3.927, 9.059, 10.159], [3.707, 8.748, 12.824], [4.72, 5.999, 12.52], [6.101, 7.804, 18.025], [0.695, 4.3, 18.152], [0.721, 0.98, 17.848], [2.258, 4.007, 12.413], [3.335, 3.522, 13.772], [7.196, 6.031, 14.227], [9.812, 2.475, 14.152], [1.844, 8.442, 14.727], [7.828, 10.199, 16.297], [9.706, 4.104, 15.917], [0.295, 7.368, 15.824], [8.713, 7.736, 17.886], [5.953, 7.334, 13.805], [2.323, 4.444, 15.093]]}, "run_times": ["melt and quench of 2 cells with the learned potential PET-MAD, 64 runs (164 atoms): 3,334 to 6,077 s each on 4 vCPUs (AMD EPYC).", "r²SCAN relaxation, 127 runs (164 atoms): 115 to 1,108 s each on 16 vCPUs (AMD EPYC, Intel Xeon).", "HSE06 single point, 4 runs (164 atoms): 477 to 693 s each on 16 vCPUs (AMD EPYC)."]}